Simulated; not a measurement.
{"formula": "Na2AgSbCl8", "space_group": "P2/m", "property": "band gap", "method": {"name": "HSE06, without phonons or spin–orbit coupling, but for the values that name the coupling", "program": "dft", "known_error": "In our tests on 80 compounds of Cu or Ag, HSE06 missed the measured gap by 0.35 eV on average, and was usually too narrow."}, "notes": ["The change that spin–orbit coupling makes to the gap is from HSE06 made self-consistent with it.", "Coordinates of k are in the reciprocal axes of the conventional cell."], "values": {"band_gap_eV": 0.91, "gap_type": "indirect", "valence_top_at": "zone-boundary point k = (0.5, 0.5, 0)", "conduction_bottom_at": "Γ", "least_direct_gap_eV": 1.3, "least_direct_gap_at": "zone-boundary point k = (0, 0.5, 0.5)", "band_gap_with_spin_orbit_eV": 0.9, "least_direct_gap_with_spin_orbit_eV": 1.29}, "structure": {"cell": {"a": 5.917, "b": 8.562, "c": 6.244, "beta": 94.07}, "sites": [["Na", "2i", 0, 0.2322, 0], ["Ag", "1g", 0.5, 0, 0.5], ["Sb", "1h", 0.5, 0.5, 0.5], ["Cl", "2m", 0.2221, 0, 0.1998], ["Cl", "2n", 0.2545, 0.5, 0.172], ["Cl", "4o", 0.2757, 0.2989, 0.6441]], "relaxed_in": "r²SCAN+rVV10", "starting_structure": "a calculated one from the Alexandria database"}, "ground_state": {"method": "r²SCAN+rVV10", "program": "dft", "energy_above_hull_meV_per_atom": 81, "band_gap_eV": 0.1, "band_gap_with_spin_orbit_eV": 0.09, "magnetic_order": "none"}, "run_times": {"this_property": ["HSE06 single point with band energies, 2 runs (12 atoms): 16 s (12 k-points, bands at 2 k-points) and 47 s (60 k-points, bands at 7 k-points) on 16 vCPUs (Intel Xeon).", "HSE06 single point (12 atoms, 60 k-points): 22 s on 16 vCPUs (Intel Xeon).", "HSE06+SOC single point with band energies (12 atoms, 12 k-points, bands at 2 k-points): 82 s on 16 vCPUs (Intel Xeon).", "Together these used 45 vCPU-minutes."]}}